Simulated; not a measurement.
{"formula": "C15H15N5O2", "space_group": "P-1", "property": "Bader charges", "method": {"name": "r²SCAN+rVV10, with Bader's analysis of the density", "program": "our DFT code", "known_error": "In our tests on over 100 crystals, our DFT code's and VASP's mean charges of an element differed by 0.01 e in the median, and by about 0.3 e at most, in perchlorates, where our DFT code's match a calculation with all the electrons."}, "notes": ["Sites are numbered by element in the order of the structure's list, and are given only where an element's atoms differ by 0.05 e or more.", "A Bader charge is not an oxidation state: in a salt it's usually smaller, and in an alloy it also counts how the atoms share the space.", "Our own script averages the atoms' charges, and gives any maximum of the density on a bond between two like atoms of a non-metal or metalloid to those atoms."], "caution": "The crystal's structure or ground state is in some doubt; see the notes after the results.", "structure": {"cell": {"a": 6.518, "b": 9.166, "c": 12.025, "alpha": 83.81, "beta": 89.96, "gamma": 74.74}, "sites": [["C", "2i", -0.0027, 0.2596, 0.0496], ["C", "2i", 0.0112, 0.3665, 0.1208], ["C", "2i", 0.0956, 0.1158, 0.1058], ["C", "2i", 0.166, 0.1378, 0.211], ["C", "2i", 0.2251, 0.074, 0.6069], ["C", "2i", 0.2377, 0.0365, 0.3122], ["C", "2i", 0.2505, 0.011, 0.5046], ["C", "2i", 0.2529, 0.9769, 0.7044], ["C", "2i", 0.3036, 0.8191, 0.699], ["C", "2i", 0.3055, 0.8501, 0.5077], ["C", "2i", 0.3155, 0.8727, 0.3151], ["C", "2i", 0.3753, 0.7945, 0.2173], ["C", "2i", 0.4589, 0.5885, 0.126], ["C", "2i", 0.4653, 0.3006, 0.9355], ["C", "2i", 0.4809, 0.8295, 0.1213], ["H", "2i", 0.0353, 0.4692, 0.6216], ["H", "2i", 0.0445, 0.5109, 0.8901], ["H", "2i", 0.0754, 0.7168, 0.0332], ["H", "2i", 0.1107, 0.0074, 0.0753], ["H", "2i", 0.1345, 0.3435, 0.2859], ["H", "2i", 0.1884, 0.4887, 0.4386], ["H", "2i", 0.182, 0.1969, 0.6062], ["H", "2i", 0.2318, 0.0198, 0.7851], ["H", "2i", 0.2814, 0.595, 0.275], ["H", "2i", 0.3193, 0.742, 0.7756], ["H", "2i", 0.3238, 0.5645, 0.5876], ["H", "2i", 0.3777, 0.3122, 1.0116], ["H", "2i", 0.4325, 0.3889, 0.5804], ["H", "2i", 0.4617, 0.4748, 0.1094], ["H", "2i", 0.4824, 0.0637, 0.9028], ["O", "2i", 0.1173, 0.507, 0.364], ["O", "2i", 0.2954, 0.4669, 0.5733], ["N", "2i", 0.1127, 0.2919, 0.2168], ["N", "2i", 0.2156, 0.1012, 0.4062], ["N", "2i", 0.3297, 0.7562, 0.6042], ["N", "2i", 0.3426, 0.7846, 0.4118], ["N", "2i", 0.3657, 0.6463, 0.218]], "relaxed_in": "r²SCAN+rVV10", "starting_structure": "a measured one from the Crystallography Open Database"}, "values": {"mean_charges_e": {"C": 0.32, "H": 0.29, "O": -1.27, "N": -1.31}, "charges_of_unlike_sites_e": {"C1": -0.04, "C2": 0.4, "C3": -0.05, "C4": 0.4, "C5": -0.03, "C6": 0.64, "C7": 0.54, "C8": -0.03, "C9": 0.6, "C10": 1.07, "C11": 0.62, "C12": 0.4, "C13": 0.41, "C14": -0.04, "C15": -0.04, "H1": 0.63, "H2": 0.1, "H3": 0.07, "H4": 0.07, "H5": 0.53, "H6": 0.64, "H7": 0.1, "H8": 0.07, "H9": 0.53, "H10": 0.07, "H11": 0.63, "H12": 0.07, "H13": 0.62, "H14": 0.08, "H15": 0.07, "N1": -1.35, "N2": -1.26, "N3": -1.3, "N4": -1.3, "N5": -1.35}, "mean_basin_volumes_Å3": {"C": 9.9, "H": 4.8, "O": 19.4, "N": 14.8}}, "ground_state": {"method": "r²SCAN+rVV10", "program": "our DFT code", "energy_above_hull_meV_per_atom": 190, "magnetic_order": "none"}, "notes_on_the_results": {"notes": ["The basins leave out 3% of the cell, where the density is under 0.001 electrons per bohr³.", "The remaining notes are on the crystal's structure and ground state.", "Its volume ends 7% smaller than in the measured structure from which it began. The calculation leaves out thermal and zero-point expansion.", "In our tests on crystals of molecules, so narrow a gap in r²SCAN+rVV10 was typically 25 to 40% narrower than HSE06's, which may itself be too narrow."]}, "run_times": {"this_property": ["Our DFT code, r²SCAN+rVV10 single point with Bader charges (74 atoms, 72 k-points): 67 s on 16 vCPUs (Intel Xeon)."]}}